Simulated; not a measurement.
{"formula": "Pd2In3", "space_group": "P-3m1", "property": "core-level shift in X-ray photoemission", "of": {"line": "Pd 3d", "reference": "palladium, in space group 225"}, "method": {"name": "r²SCAN without spin–orbit coupling, with a core electron lifted to the Fermi level on one atom in a supercell of 40 atoms, and the valence electrons relaxed (ΔSCF). Our own script subtracts the reference crystal's result", "program": "VASP 6.6.1", "known_error": "In our tests on 43 lines of metals it missed the measured shifts by 0.3 eV on average, and Pd's and Pt's in intermetallics were about 0.6 too high."}, "notes": ["A positive shift is a higher binding energy than the reference's. The initial-state part is from the level's depth in the ground state, and the screening part is positive where the hole is screened less well than in the reference. Satellites, vibrations and surfaces are left out.", "The level's depth is from the crystal's own cell, and the screening part from two runs of the supercell with the same settings, with the hole and without. There the hole's atom is a species of its own, and the others may have softer PAW files.", "The reference was calculated at its measured structure."], "structure": {"cell": {"a": 4.562, "c": 5.536}, "sites": [["Pd", "2d", "1/3", "2/3", 0.149], ["In", "1a", 0, 0, 0], ["In", "2d", "1/3", "2/3", 0.6443]], "relaxed_in": "r²SCAN", "starting_structure": "a calculated one from the Materials Project"}, "values": {"binding_energy_from_the_fermi_level_eV": 336.65, "binding_energy_shift_eV": 1.57, "initial_state_part_eV": 0.82, "screening_part_eV": 0.75, "counted_from": "the Fermi level", "reference_counted_from": "the Fermi level"}, "ground_state": {"method": "r²SCAN", "program": "our DFT code", "energy_above_hull_meV_per_atom": 0, "magnetic_order": "none"}, "run_times": {"this_property": ["VASP, r²SCAN ground state with its core levels, 2 runs: 15 s (1 atom, 24×24×24 k-mesh) and 59 s (5 atoms, 972 k-points) on 16 vCPUs (AMD EPYC).", "VASP, r²SCAN ΔSCF core-level binding energy from a ground state and a core-hole run, 2 runs: 3.9 min (40 atoms, 36 k-points) and 4.9 min (27 atoms, 4×4×4 k-mesh) on 16 vCPUs (AMD EPYC).", "Together these used 2.7 vCPU-hours.", "Its runs, timed or not, include those on its reference."]}}